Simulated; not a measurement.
{"formula": "Sr2MgPtO6", "space_group": "Fm-3m", "property": "magnetic ordering temperature, exchange couplings and magnons", "method": {"name": "r²SCAN linear response, with a classical Monte Carlo", "program": "The DFT code and UppASD 6.0.2"}, "notes": ["These values belong to the calculated collinear order, which may well not be the real one, and another order would have others.", "The spins are turned slightly, with all the electrons free to relax, and the energy is mapped on E = −Σ J e·e over pairs of unit vectors, so a positive J favours parallel spins.", "The model leaves out anisotropy, which can hold a collinear order against a small gain.", "The Curie–Weiss temperature is much rougher than an ordering temperature, and can have the wrong sign where couplings compete.", "A coupling's neighbours are the number of such pairs that an atom of its first site has, on average.", "The values leave out spin–orbit coupling.", "The remaining notes are on the crystal's structure and ground state.", "Without a U, r²SCAN can turn an insulating oxide or halide with moments into a metal.", "The magnetic orders were compared without spin–orbit coupling, which is strong on Pt, and can change which is lowest.", "r²SCAN can give a metal moments that are too large, or that the real one lacks, and can choose the wrong order."], "caution": "Some of these results are doubtful; see the notes after them.", "structure": {"cell": {"a": 7.891}, "sites": [["Sr", "8c", 0.25, 0.25, 0.25], ["Mg", "4a", 0, 0, 0], ["Pt", "4b", 0.5, 0.5, 0.5], ["O", "24e", 0.255, 0, 0]], "relaxed_in": "r²SCAN", "starting_structure": "a calculated one from the Open Quantum Materials Database"}, "values": {"neel_temperature_K": null, "mean_field_temperature_K": null, "curie_weiss_temperature_K": 40, "model_keeps_the_order": false, "magnon_bandwidth_meV": null, "mean_spins_with_what_they_induce_μB": {"Pt": 1.63}, "chief_couplings": [{"pair": "Pt–Pt", "distance_Å": 5.58, "neighbours": 6, "spins": "parallel", "J_meV": 4.85}, {"pair": "Pt–Pt", "distance_Å": 5.58, "neighbours": 6, "spins": "opposed", "J_meV": 0.96}, {"pair": "Pt–Pt", "distance_Å": 7.89, "neighbours": 6, "spins": "opposed", "J_meV": -3.07}, {"pair": "Pt–Pt", "distance_Å": 9.66, "neighbours": 6, "spins": "parallel", "J_meV": -0.11}, {"pair": "Pt–Pt", "distance_Å": 9.66, "neighbours": 6, "spins": "parallel", "J_meV": -0.05}, {"pair": "Pt–Pt", "distance_Å": 9.66, "neighbours": 12, "spins": "opposed", "J_meV": -0.01}, {"pair": "Pt–Pt", "distance_Å": 11.16, "neighbours": 6, "spins": "parallel", "J_meV": -1.45}, {"pair": "Pt–Pt", "distance_Å": 11.16, "neighbours": 6, "spins": "parallel", "J_meV": 0.19}, {"pair": "Pt–Pt", "distance_Å": 12.48, "neighbours": 12, "spins": "parallel", "J_meV": 0.26}, {"pair": "Pt–Pt", "distance_Å": 12.48, "neighbours": 12, "spins": "opposed", "J_meV": -0.19}, {"pair": "Pt–Pt", "distance_Å": 16.74, "neighbours": 6, "spins": "parallel", "J_meV": 0.55}, {"pair": "Pt–Pt", "distance_Å": 16.74, "neighbours": 30, "spins": "60% opposed", "J_meV": -0.03}]}, "ground_state": {"method": "r²SCAN", "program": "dft", "energy_above_hull_meV_per_atom": 1, "magnetic_order": "antiferromagnetic"}, "notes_on_the_results": {"notes": ["With all its spins parallel, the crystal lies 15 meV per spin above this order in r²SCAN, which is far more than in the model. So its spins don't follow the model, and none of these values can be relied on.", "An oxide or a halide without a gap is often a false metal, whose couplings can be far from the real crystal's.", "In this calculation it is a metal. The moment on O (0.15 μB) counts as induced, and not as a spin. Induced moments are by Hirshfeld's partitioning.", "All of one atom's couplings add up to: Pt +39.0 meV. In such a sum each counts as positive where it favours this order. The model fades them out between 12 and 24 Å, and each sum is of the faded ones, though the chief couplings are given whole. Pairs that the crystal's symmetry relates have different couplings in this order, which no Heisenberg model on a rigid lattice would give. The couplings are therefore averaged for all but the magnons, and then add up to: Pt +9.35 meV. In the model, parallel spins lie 0.55 meV per spin below this order, with the structure held.", "Cooled in UppASD, the model ends in a spiral or canted state, 5.0 meV per spin below this order. That gain is 51.6% of the cooled state's energy. In that state the Pt–Pt pairs at 5.58 Å that are opposed in this order have a mean cosine of −0.22, and the Pt–Pt pairs at 7.89 Å that are opposed in this order have a mean cosine of −0.22.", "In a classical Monte Carlo (UppASD) the cooled state orders at 39 K, against 72 K in mean field. Since that state isn't the collinear order that was calculated, neither of its temperatures is given as a value. Couplings from small turns may not hold so far from the calculated order, so they suggest only that turning some spins would lower it.", "The response is on a k-mesh of 392 points, with a smearing of 0.1 eV.", "A metal's distant couplings converge slowly. In our test on 142 metals of up to 16 atoms, by the force theorem, a k-mesh 1.5 times as fine, with the couplings faded out by 36 Å, changed the mean-field temperature by a median 1%. It changed those stiffnesses and magnon speeds that we would give as values by a median 3%, and one in ten by over 14%, and it reversed the order's stability against small turns in 9 of the metals.", "The remaining notes are on the crystal's structure and ground state.", "Spin–orbit coupling takes the ground state's density of states at the Fermi level from 0.32 to 0.41 per eV per atom.", "By the formula's charges, its Pt has four 5d electrons, and in an octahedron spin–orbit coupling usually leaves such an ion with no moment (J = 0). So the real crystal may well have no moments on Pt, and no order of them. In our tests K₂OsBr₆ and Ba₂YIrO₆ kept their moments even with the coupling, though both are really non-magnetic (Warzanowski et al., doi:10.1103/PhysRevB.108.125120, 2023; and Hammerath et al., arXiv:1707.06027, 2017).", "Spin–orbit coupling takes the ground state's largest spin moment from 0.49 to 0.33 μB."]}, "run_times": {"this_property": ["r²SCAN single point (20 atoms, 64 k-points, spin-polarised, light settings): 17 s on 4 vCPUs (Intel Xeon).", "r²SCAN single point with exchange couplings (20 atoms, 392 k-points, spin-polarised): 14 min on 8 vCPUs (Intel Xeon).", "UppASD, classical Heisenberg Monte Carlo temperature scan with the model's ground state and spin waves (2 spins and 458 couplings per cell, supercells of some thousands of spins): 5.0 min on 2 vCPUs (AMD EPYC).", "Together these used 2.0 vCPU-hours."]}}